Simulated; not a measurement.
{"formula": "Sr2Au", "space_group": "Cmc2_1", "property": "Bader charges", "method": {"name": "r²SCAN, with Bader's analysis of the density", "program": "our DFT code", "known_error": "In our tests on over 100 crystals, our DFT code's and VASP's mean charges of an element differed by 0.01 e in the median, and by about 0.3 e at most, in perchlorates, where our DFT code's match a calculation with all the electrons."}, "notes": ["Sites are numbered by element in the order of the structure's list, and are given only where an element's atoms differ by 0.05 e or more.", "A Bader charge is not an oxidation state: in a salt it's usually smaller, and in an alloy it also counts how the atoms share the space.", "Our own script averages the atoms' charges, and gives any maximum of the density on a bond between two like atoms of a non-metal or metalloid to those atoms.", "Electrons between the atoms, as in an electride, count as an atom's unless the density has a maximum there.", "The values leave out spin–orbit coupling."], "caution": "The crystal's structure or ground state is in some doubt; see the notes after the results.", "values": {"mean_charges_e": {"Sr": 1.05, "Au": -2.1}, "charges_of_unlike_sites_e": {"Sr1": 0.96, "Sr2": 1.13}, "mean_basin_volumes_Å3": {"Sr": 29.5, "Au": 53.4}}, "structure": {"cell": {"a": 4.156, "b": 14.27, "c": 7.578}, "sites": [["Sr", "4a", 0, 0.0122, 0], ["Sr", "4a", 0, 0.273, 0.1685], ["Au", "4a", 0, 0.3862, 0.7803]], "relaxed_in": "r²SCAN", "starting_structure": "a calculated one from the Alexandria database"}, "ground_state": {"method": "r²SCAN", "program": "our DFT code", "energy_above_hull_meV_per_atom": 21, "magnetic_order": "none"}, "repeats": [{"of": "Bader's analysis", "report": ["The program critic2 divided VASP's r²SCAN density of our DFT code's structure among the atoms by Bader's method.", "Bader charges, in e, as each element's mean: Sr +1.04 and Au −2.07.", "Where an element's atoms differ, their charges by site are: Sr1 +0.95 and Sr2 +1.12."]}], "notes_on_the_results": {"notes": ["The remaining notes are on the crystal's structure and ground state.", "Another structure of this formula, one built by analogy with a form of SrCaAu, in space group Pbca, lies 20 meV per atom below the crystal."]}, "run_times": {"this_property": ["Our DFT code, r²SCAN single point with Bader charges (6 atoms, 384 k-points): 51 s on 4 vCPUs (Intel Xeon)."]}}